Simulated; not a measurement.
{"formula": "InAl7N8", "space_group": "Cm", "property": "a dopant's or impurity's charge states, levels and formation energy", "of": {"defect": "Ca on Al's site", "site": ["Al", "2a", 0.0872, 0, 0.6678]}, "series": ["Guests on Al's site in InAl7N8 (Cm)", "Ca on Al's site in different crystals"], "results": {"r²SCAN": {"method": {"name": "r²SCAN supercell at one k-point, searched from several starting structures in PBEsol, corrected for its size, and set against HSE06's band edges, with the energies of the states that are stable or nearly so from a larger supercell of 128 atoms", "program": "VASP 6.6.1 for the supercells and the alignment of the band edges, and our DFT code for the host's permittivities, gap in HSE06 and competing phases, with our own scripts for the search, the relaxations and the size correction", "known_error": "As it's run here, 23 levels of single acceptors were 0.20 eV from measured ones on average, or 48% of their mean depth, and mostly too deep. It gave no value for 1 more, which may be the harder ones. The tests of the method as it's run here weren't blind: the calculation, and our rules for which values count, were refined after results on those cases had been seen, though nothing was fitted to them. With earlier builds and no larger supercell, a blind test missed our pass mark on 15 acceptors, whose depths were 0.20 eV from measured ones on average (75% of the mean depth), and mostly too large. Localised holes have come out as much as 0.8 eV too deep, which for Zn in Ga₂O₃ was 108% of the measured depth. Formation energies were checked only for 8 interstitial 3d metals in Si, and were 0.43 eV (16%) from measured ones on average, and mostly too low.", "formation_energies": "They are VASP's, all lowered by 0.10 eV, which is our DFT code's difference from it on single points at a charge of −1, each with its own elements. That is because VASP's PAW files here are lighter."}, "values": {"host_band_gap_in_HSE06_eV": 4.53, "stable_charges": [0, -1], "further_charges_may_be_stable": true, "transition_levels": [{"charges": "0/-1", "rests_on": "the carrier's orbital in the distorted cell without it, which avoids self-interaction", "above_valence_band_eV": 1.18, "below_conduction_band_eV": 3.35, "kind": "hole localised at the defect"}], "formation_energy_with_fermi_level_at_valence_band_top_eV": {"0": 3.24, "-1": 4.43}, "formation_energy_with_fermi_level_in_mid_gap_eV": 2.16, "growth_for_these_energies": {"chemical_potentials_from_elements_at_0_K_eV": {"Ca": -2.43, "Al": -3.06}, "in_equilibrium_with": ["the phases into which the crystal would decompose, in its place", "elemental In", "solid InN from the Materials Project", "solid CaIn₂N₂ from our own calculations", "solid AlN from the Materials Project"]}, "unpaired_electrons": {"0": 1, "-1": 0}, "capture_of_a_carrier": {"charge_before": 0, "captures": "electron", "zero_phonon_line_eV": 3.35, "relaxation_energy_eV": 0.61, "mean_phonon_energy_meV": 69, "huang_rhys_factor": 8.8, "classical_barrier_to_nonradiative_capture_eV": 3.05, "emission_peak_if_radiative_eV": 2.73, "emission_width_at_300_K_eV": 0.52}}, "bader_charges": {"method": "Bader's partition of r²SCAN's density in our DFT code, on VASP's structures and spins, in units of e. They are usually much smaller than formal charges.", "by_the_cell's_charge": {"−1": {"guest": 1.42, "atom_that_it_replaces": 2.49, "nearest_neighbours": [{"element": "N", "count": 4, "mean_charge": -2.35, "in_the_perfect_crystal": -2.44}]}}}, "second_code": {"method": "Our DFT code repeated the stable states in r²SCAN as single points on VASP's structures and spins, with its own PAW files and its own energies of the elements. It then searched each for a lower electronic state, with the spin free and the atoms held. The structures, the band edges, any change in a larger supercell and any hydrogen-like estimate are taken from the first calculation, so those aren't checked. For a localised carrier only the closed shell at its structure was repeated, since its energy is taken from that.", "levels_above_valence_band": {"(0/−1)": {"VASP_eV": 1.18, "dft_eV": 1.17, "difference_as_percent_of_the_gap": -0.4}}, "formation_energy_from_the_elements_in_mid_gap": {"VASP_eV": 2.89, "dft_eV": 2.79, "difference_as_percent": -3.5}, "search_by_charge": {"−1": "It found no state more than 0.05 eV lower."}}}, "HSE06": {"method": {"name": "HSE06 supercell at one k-point, with the atoms relaxed from where r²SCAN left them after a search in PBEsol, and from its own state with a further hole, and corrected for its size, with r²SCAN's changes of energy in a larger supercell of 128 atoms", "program": "Our DFT code, after the semilocal runs in VASP 6.6.1, with our own scripts for the search, the relaxations and the size correction", "known_error": "As it's run here, 22 levels of single acceptors were 0.12 eV from measured ones on average, or 29% of their mean depth. It gave no value for 2 more, which may be the harder ones. The tests of the method as it's run here weren't blind: the calculation, and our rules for which values count, were refined after results on those cases had been seen, though nothing was fitted to them. It usually binds a localised hole less deeply than the study in r²SCAN does."}, "values": {"host_band_gap_eV": 4.54, "stable_charges": [1, 0, -1], "further_charges_may_be_stable": true, "transition_levels": [{"charges": "+1/0", "above_valence_band_eV": 0.24, "below_conduction_band_eV": 4.3}, {"charges": "0/-1", "above_valence_band_eV": 0.85, "below_conduction_band_eV": 3.69}], "capture_of_a_carrier": {"charge_before": 0, "captures": "electron", "zero_phonon_line_eV": 3.69, "relaxation_energy_eV": 0.68, "mean_phonon_energy_meV": 68, "huang_rhys_factor": 10.0, "classical_barrier_to_nonradiative_capture_eV": 3.31, "emission_peak_if_radiative_eV": 3.0, "emission_width_at_300_K_eV": 0.55}}}, "DD-RSH-CAM": {"method": {"name": "DD-RSH-CAM supercell at one k-point, with the atoms relaxed from where r²SCAN left them after a search in PBEsol, and from its own state with a further hole, and corrected for its size, with r²SCAN's changes of energy in a larger supercell of 128 atoms", "program": "Our DFT code, after the semilocal runs in VASP 6.6.1, with our own scripts for the search, the relaxations and the size correction", "known_error": "As it's run here, 20 levels of single acceptors were 0.53 eV from measured ones on average, or 122% of their mean depth, and mostly too deep. We count that as a miss. It gave no value for 4 more, which may be the harder ones. The tests of the method as it's run here weren't blind: the calculation, and our rules for which values count, were refined after results on those cases had been seen, though nothing was fitted to them. Localised holes have come out over 1 eV too deep, which for Li in MgO is over 150% of the measured depth."}, "values": {"host_band_gap_eV": 5.22, "stable_charges": [1, 0, -1], "further_charges_may_be_stable": true, "transition_levels": [{"charges": "+1/0", "above_valence_band_eV": 0.82, "below_conduction_band_eV": 4.39}, {"charges": "0/-1", "above_valence_band_eV": 1.45, "below_conduction_band_eV": 3.77}], "capture_of_a_carrier": {"charge_before": 0, "captures": "electron", "zero_phonon_line_eV": 3.77, "relaxation_energy_eV": 0.76, "mean_phonon_energy_meV": 68, "huang_rhys_factor": 11.1, "classical_barrier_to_nonradiative_capture_eV": 2.98, "emission_peak_if_radiative_eV": 3.01, "emission_width_at_300_K_eV": 0.58}}}}, "agreement": "The functionals r²SCAN, HSE06 and DD-RSH-CAM agree that this defect can turn negative (an acceptor level), but not on whether it can also turn positive (a donor level): in r²SCAN it is stable at a charge of 0 and −1; in HSE06 and DD-RSH-CAM at +1, 0 and −1. A level counts here however deep it is, and needn't dope the crystal. Further charges may be stable in each. Of the levels that can be compared, (+1/0) differs most: HSE06 and DD-RSH-CAM put it 5% and 16% of the way up their gaps, and differ by 11% of the gap. These results aren't independent: the hybrids start from r²SCAN's structures and spins, from each other's, or from their own with a further hole, and try no other charge, and r²SCAN takes HSE06's band edges. At a charge of +1 their spins differ, with a net moment of 0 μB in r²SCAN, 2 μB in HSE06 and 2 μB in DD-RSH-CAM.", "formation_energy_from_the_elements_in_mid_gap": {"about": "The guest comes from its element at 0 K, and any atom that it replaces returns to its own, so no compound limits their chemical potentials. The Fermi level is in the middle of HSE06's gap, and each method has its own lowest charge there. The elements have r²SCAN's structures and magnetic orders in each method, but for weak moments and moves worth under 0.05 eV, and any change that r²SCAN found in a larger supercell is added in each, unless the notes on HSE06 say otherwise. Unless it's noted otherwise, the r²SCAN and rev-vdW-DF2 values are VASP's, shifted by our DFT code's difference from it on single points in r²SCAN. The HSE06 value comes from the same code and supercells as its levels, with no dispersion forces. The rev-vdW-DF2 value comes from single points in VASP on r²SCAN's structures and spins, at each charge within 0.5 eV of the lowest in r²SCAN. HSE06's and rev-vdW-DF2's formation energies haven't been checked against measurements.", "r²SCAN": {"program": "VASP, shifted towards our DFT code", "charge": -1, "energy_eV": 2.79}, "HSE06": {"program": "our DFT code", "charge": -1, "energy_eV": 2.84, "by_charge_with_fermi_level_at_valence_band_top_eV": {"+1": 4.02, "0": 4.26, "−1": 5.11}}, "rev-vdW-DF2": {"program": "VASP, shifted towards our DFT code", "charge": -1, "energy_eV": 2.66}, "agreement": {"on_the_sign": "they agree", "spread_eV": 0.18, "spread_as_percent_of_the_mean_size": 7}}, "explaining_quantities": {"about": "These are for the first supercell, and the charges that came out stable, except those whose energy is only an estimate. Each functional relaxes from the last one's structure, and stops once it's predicted to gain under 8 meV more (16 in r²SCAN, after its first step), so distances may be a few hundredths of an Å off its own minimum, or still the last one's. One k-point can split bonds that should be equal, by as much as 6% for a soft centre in a narrow gap, and so a splitting of that size doesn't show a real distortion. A guest's move off its site may be false too. Orbitals are Kohn–Sham ones at the supercell's one k-point, which misses the band edges, and count from that functional's own valence-band top with no correction for the cell's charge, so they aren't transition levels. The nearest atoms needn't all be bonded.", "host_band_edges_on_r²SCAN's_structure_with_the_mean_potentials_aligned": {"r²SCAN": {"valence_band_top_eV": 0.0, "conduction_band_bottom_eV": 3.81}, "HSE06": {"valence_band_top_eV": -0.63, "conduction_band_bottom_eV": 3.9}}, "host_static_permittivity_in_r²SCAN_principal_values": [8.3, 8.3, 9.5], "r²SCAN": {"moments_and_shares": "within VASP's atomic spheres", "nearest_atoms_of_the_replaced_atom_Å": {"N": [1.89, 1.92, 1.92, 1.92]}, "by_charge": {"0": {"nearest_atoms_Å": {"N": [2.23, 2.22, 2.27, 2.27]}, "guest_off_its_site_Å": 0.1, "largest_move_of_a_host_atom_Å": 0.47, "percent_of_the_trapped_carrier_on_the_guest": 8}, "-1": {"nearest_atoms_Å": {"N": [2.23, 2.25, 2.25, 2.28]}, "guest_off_its_site_Å": 0.04, "largest_move_of_a_host_atom_Å": 0.35, "the_cell's_moment_μB": 0, "highest_filled_orbital": {"eV": 0.14, "percent_on_the_guest": 6}, "lowest_empty_orbital": {"eV": 4.75, "percent_on_the_guest": 1}}}}, "HSE06": {"moments_and_shares": "Hirshfeld's and Voronoi's, in our DFT code", "nearest_atoms_of_the_replaced_atom_Å": {"N": [1.89, 1.92, 1.92, 1.92]}, "by_charge": {"+1": {"nearest_atoms_Å": {"N": [2.2, 2.25, 2.27, 2.28]}, "guest_off_its_site_Å": 0.1, "largest_move_of_a_host_atom_Å": 0.42, "the_cell's_moment_μB": 2, "moment_on_the_guest_μB": 0.12, "highest_filled_orbital": {"eV": -0.1, "percent_on_the_guest": 4}, "lowest_empty_orbital": {"eV": 1.08, "percent_on_the_guest": 7}}, "0": {"nearest_atoms_Å": {"N": [2.22, 2.22, 2.27, 2.28]}, "guest_off_its_site_Å": 0.08, "largest_move_of_a_host_atom_Å": 0.47, "the_cell's_moment_μB": 1, "moment_on_the_guest_μB": 0.06, "highest_filled_orbital": {"eV": -0.05, "percent_on_the_guest": 5}, "lowest_empty_orbital": {"eV": 1.33, "percent_on_the_guest": 6}}, "-1": {"nearest_atoms_Å": {"N": [2.21, 2.23, 2.23, 2.27]}, "guest_off_its_site_Å": 0.04, "largest_move_of_a_host_atom_Å": 0.33, "the_cell's_moment_μB": 0, "highest_filled_orbital": {"eV": 0.08, "percent_on_the_guest": 4}, "lowest_empty_orbital": {"eV": 5.52, "percent_on_the_guest": 1}}}}, "DD-RSH-CAM": {"moments_and_shares": "Hirshfeld's and Voronoi's, in our DFT code", "nearest_atoms_of_the_replaced_atom_Å": {"N": [1.89, 1.92, 1.92, 1.92]}, "by_charge": {"+1": {"nearest_atoms_Å": {"N": [2.2, 2.26, 2.28, 2.28]}, "guest_off_its_site_Å": 0.1, "largest_move_of_a_host_atom_Å": 0.43, "the_cell's_moment_μB": 2, "moment_on_the_guest_μB": 0.12, "highest_filled_orbital": {"eV": -0.12, "percent_on_the_guest": 3}, "lowest_empty_orbital": {"eV": 2.25, "percent_on_the_guest": 8}}, "0": {"nearest_atoms_Å": {"N": [2.22, 2.22, 2.27, 2.29]}, "guest_off_its_site_Å": 0.08, "largest_move_of_a_host_atom_Å": 0.47, "the_cell's_moment_μB": 1, "moment_on_the_guest_μB": 0.06, "highest_filled_orbital": {"eV": -0.07, "percent_on_the_guest": 3}, "lowest_empty_orbital": {"eV": 2.55, "percent_on_the_guest": 7}}, "-1": {"nearest_atoms_Å": {"N": [2.21, 2.23, 2.23, 2.27]}, "guest_off_its_site_Å": 0.04, "largest_move_of_a_host_atom_Å": 0.34, "the_cell's_moment_μB": 0, "highest_filled_orbital": {"eV": 0.07, "percent_on_the_guest": 3}, "lowest_empty_orbital": {"eV": 6.29, "percent_on_the_guest": 1}}}}}, "structure": {"host": {"relaxed_in": "r²SCAN", "relaxed_by": "our DFT code", "cell": {"a": 10.17, "b": 6.315, "c": 7.464, "beta": 132.77}, "sites": [["In", "2a", 0, 0, 0], ["Al", "2a", 0.0872, 0, 0.6678], ["Al", "2a", 0.5008, 0, 0.0076], ["Al", "2a", 0.5767, 0, 0.6676], ["Al", "4b", 0.2497, 0.2528, 0.5039], ["Al", "4b", 0.3373, 0.2498, 0.1753], ["N", "2a", 0.2086, 0, 0.0022], ["N", "2a", 0.277, 0, 0.6695], ["N", "2a", 0.6919, 0, 0.0059], ["N", "2a", 0.7506, 0, 0.6437], ["N", "4b", 0.0273, 0.2674, 0.1858], ["N", "4b", 0.439, 0.2528, 0.5054]], "starting_structure": "an ordered model of a disordered alloy, made by putting other elements into a structure from the Materials Project or the Crystallography Open Database and relaxing it with the learned potential PET-OMat"}, "defect_in_r²SCAN": {"supercell_vectors_Å": [[-5.07, 6.315, 5.478], [5.07, 6.315, -5.478], [-5.1, 6.315, -5.481]], "the_16_nearest_atoms_from_the_guest_by_charge_Å": {"0": [["N", -0.73, -1.79, -1.1], ["N", -0.73, 1.79, -1.1], ["N", -0.56, 0.0, 2.2], ["N", 2.27, 0.0, -0.03], ["In", -2.64, 0.0, 1.74], ["Al", -0.06, 3.2, -0.11], ["Al", -0.06, -3.2, -0.11], ["Al", 2.6, 1.6, -0.97], ["Al", 2.64, 0.0, 1.81], ["Al", 2.6, -1.6, -0.97], ["Al", -2.57, -1.61, -1.02], ["Al", -2.57, 1.61, -1.02], ["N", -3.21, 0.0, -0.25], ["Al", 0.0, 1.62, -2.79], ["Al", 0.0, -1.62, -2.79], ["Al", 0.04, -1.66, 2.82]], "-1": [["N", -0.53, 0.0, 2.16], ["N", -0.8, -1.83, -1.02], ["N", -0.8, 1.83, -1.02], ["N", 2.28, 0.0, 0.07], ["Al", 2.56, 1.61, -0.86], ["Al", 2.57, -1.61, -0.87], ["Al", -0.05, -1.64, -2.7], ["Al", -0.05, 1.64, -2.69], ["In", -2.58, 0.0, 1.86], ["Al", 2.56, 0.0, 1.92], ["Al", -0.11, 3.2, 0.01], ["Al", -0.11, -3.2, 0.01], ["Al", -2.63, -1.61, -0.9], ["Al", -2.63, 1.61, -0.9], ["N", -3.27, 0.0, -0.12], ["Al", -0.03, -1.59, 2.88]]}}}, "notes": {"on all the methods": ["Charges from +1 to −1 were calculated, in a supercell of 64 atoms whose images lie 9.8 Å apart. There, at one mean-value k-point, away from Γ, VASP relaxed 72 defect structures with PBEsol, and then, with r²SCAN, the best at each charge that the defect held. A relaxation stops, often at its first step in the second functional, once it is predicted to gain under 4 meV more in the first or 8 meV in the second (16 after its first step), and that gain is counted. One that runs out of steps may have up to 50 meV left. The size correction (after Kumagai and Oba) uses a static permittivity of 8.3 to 9.5 by axis. Of the structures in PBEsol, 4 began from random distortions on the reported site, at a charge of −1. Where PBEsol left other forms near the best there, the lowest few were relaxed in r²SCAN too. Last, one in PBEsol began from the best structure of a nearby charge. That stage found no clearly lower state that is counted. Each of three sites of Al had its own search through the charges. The numbers here are for the site Al1, on which the defect costs least in r²SCAN, to within 0.05 eV, at a charge of 0. Of the five sites that Al has, only three were calculated.", "The levels on the other sites are only for information, and are from r²SCAN's energies in the first supercell, counted from HSE06's valence-band top. On Al5 it costs 0.15 eV more in mid-gap, and has (0/−1) at 1.21 eV. On Al4 it costs 0.61 eV more in mid-gap, and has (0/−1) at 1.28 eV.", "Only the nearest neighbours are listed, so longer bonds may be left out.", "An element's sites are numbered in the order in which the structure lists them.", "Every value leaves out spin–orbit coupling, which in r²SCAN hardly changes the host's gap.", "The host was relaxed with its symmetry kept. On a coarser k-mesh that both codes took, VASP's gap with the supercell's PAW files differs from our DFT code's in HSE06 by −0.011 eV (−0.2%), and in DD-RSH-CAM by −0.041 eV (−0.8%). The conduction-band bottom is set by our DFT code's gap, so depths below it from VASP's cells would change by as much against VASP's own.", "DD-RSH-CAM's share of exact exchange comes from the electronic permittivity in r²SCAN, and wasn't made self-consistent. Fitted to the screening in the random-phase approximation on r²SCAN's bands, its inverse range is 1.43 Å⁻¹.", "The search can still miss a lower structure. In 91 settled defects of a random sample, twelve further random starting structures at each charge that they held lowered the least energy at some Fermi level by over 0.1 eV in 11, in r²SCAN's first supercell. The median of those falls was 0.4 eV (17% of the gap), and the largest 1.9 eV. Counting unstable charges too, 27 of 424 states fell by over 0.1 eV. This record's values include no such further random structures.", "To scale any error here, 0.1 eV is 2.2% of this crystal's gap in HSE06. The tests and other runs of ours that the methods' notes cite mostly used earlier builds of the programs."], "on r²SCAN": ["Aligned by the mean electrostatic potential, HSE06's valence-band top lies 0.63 eV below r²SCAN's, and its conduction-band bottom 0.09 eV above r²SCAN's, whose gap is 3.81 eV with the supercell's settings. Unless it is said below, a deep level stays put while those edges move, so its depth changes by that edge's shift.", "With r²SCAN, VASP also relaxed the states that are stable or nearly so in a larger supercell, of 128 atoms whose images lie 12.0 Å apart, and corrected them likewise. That changed their energies by +0.03 eV at 0 with the hole trapped and +0.09 eV at −1. The results include those changes, while the structures and the relaxation that follows a capture are the first cell's. Any other charge takes the change of the nearest one that was repeated without a trapped carrier. Counting from the valence-band top, the first cell alone gave (0/−1) at 1.12 eV.", "At the level (0/−1) the hole is localised on a single N (one with 2 Al, 1 Ca and 1 In neighbours). Its energy is taken from the orbital that it empties, in the distorted cell with that orbital filled, since r²SCAN would spread it out, and moves with the valence-band top from r²SCAN to HSE06. It isn't known whether the defect can turn positive, since no starting structure put a second hole into the first one's distortion.", "At a charge of −1, it has 4 N at 2.23 to 2.28 Å, where Al had 4 N at 1.89 to 1.92 Å. At a charge of 0 the defect has the localised hole. 60% of its orbital is on one N, with 8% on one Ca nearby. The N's 2 bonds to Al, of 1.81 Å, lengthen by 0.06 Å, its bond to In, of 2.07 Å, lengthens by 0.06 Å, and its bond to Ca, of 2.23 Å, lengthens by 0.04 Å.", "By these energies the crystal can't form from N₂ at 1000 K and 1 bar (−1.03 eV for N), so, of the growths that its competing phases allow, the one that needs the least of that gas is taken, whether or not it is the best. These energies put the crystal 45 meV per atom above its competing phases of other formulas, so it is taken as level with them, which narrows the chemical potentials' range or fixes them.", "At a charge of 0 the defect can capture an electron from the conduction-band bottom, which frees 3.35 eV. The atoms then move, by 1.7 amu^½ Å in mass-weighted distance, and give 0.61 eV to phonons, so the emission peaks at 2.73 eV. Of that relaxation, 0.22 eV is the correction for the cell's size, mostly for the ions' polarisation beyond it. The motion and its forces are only those within the cell. By the forces that set off that motion, the phonons' mean energy is 69 meV, and so the Huang–Rhys factor is 8.8. That makes the band 0.49 eV wide at half its height in the cold, and 0.52 eV at 300 K. The two states' parabolas cross 3.0 eV up, which is the classical barrier to capture without light. Any error in HSE06's gap passes into these energies. Stiff modes rule the phonons' mean energy, so the Huang–Rhys factor is a lower bound. In our tests of an earlier version of this method in GaN, emission peaks were 0.15 to 0.9 eV too low, or 4 to 26% of its gap.", "With the Fermi level at the valence-band top, the formation energy is 6.13 eV at a charge of +1. By these runs that charge is never stable, and in a larger cell the defect may not keep it.", "With the Fermi level less than 0.10 eV below the conduction-band bottom its energy is below zero, so it would form until it had pushed the Fermi level back.", "The supercell's shape and volume were held, and the strain around this Ca reaches its images, so the formation energies may be too high or too low.", "HSE06 often makes so wide a gap too narrow, by a few tenths of an eV or, in the widest, by over 2 eV, so levels may lie further from one edge or both than is given, and one just inside the true gap may be missed. The edges' error also passes into the formation energies of charged states, and of those with a shallow or localised carrier.", "The chemical potentials rest on energies at 0 K in r²SCAN, by our DFT code, of the elements, the host and any competing phases, each relaxed within its symmetry and searched for lower magnetic states in small cells. Those phases were picked from lists of known and predicted crystals by earlier calculations and learned potentials' estimates, so one may have been missed. Unmeasured cells that seem to be only the host with a little of the guest weren't counted.", "The potentials depend on a compound of which our lists have no measured structure. If it isn't really so stable, the defect would usually cost less."], "on HSE06": ["Our DFT code then relaxed the perfect cell and five of the defect's structures in HSE06, on the same lattice. The perfect cell's atoms moved by up to 0.01 Å, which gained 0.01 eV, and the defect's structures were given the same moves beforehand. The valence-band top and the gap of 4.54 eV are HSE06's by our DFT code for the crystal's own cell, whose atoms were relaxed likewise, but on a k-mesh and with its symmetry kept. That widened the gap by 0.01 eV.", "At each structure's end our DFT code searched for a lower electronic state, with the net spin free. The atoms were held in that search, so it can miss a state that is lower only once they have moved. For the states that count it found none more than 0.03 eV lower.", "At a charge of +1 the defect was also relaxed from this hybrid's state at a charge of 0, with a further hole put on another N nearby, which gave the state that counts, whose gain on relaxing is from there. It takes the larger supercell's change at 0, whatever is said of its own charge.", "With r²SCAN, VASP also relaxed the states that are stable or nearly so in a larger supercell, of 128 atoms whose images lie 12.0 Å apart, and corrected them likewise. That changed their energies by +0.03 eV at 0 and +0.09 eV at −1. HSE06 wasn't run in that cell, and its energies at those charges are given the same changes. Any other charge takes the change of the nearest one that was repeated without a trapped carrier. Where its own hole is spread and not trapped, that state takes the change of the one without it.", "As the Fermi level rises through the gap, the defect's charge goes from +1 to 0, then −1. (+1/0) lies 0.24 eV above the valence-band top and 4.30 eV below the conduction-band bottom. (0/−1) lies 0.85 eV above the valence-band top and 3.69 eV below the conduction-band bottom.", "Counting from the valence-band top, the study from r²SCAN's energies, in HSE06's gap of 4.53 eV on r²SCAN's structure, has (0/−1) at 1.18 eV. That study's energy at a charge of 0 isn't plain r²SCAN's, whose self-interaction tends to spread a carrier. The trapped hole's energy is taken from its orbital, as calculated in the same structure without that carrier.", "At a charge of −1, it has 4 N at 2.21 to 2.27 Å, where Al had 4 N at 1.89 to 1.92 Å. At a charge of 0, with one unpaired electron and 64% of the atoms' spin on one N, it has 4 N at 2.22 to 2.28 Å, where Al had 4 N at 1.89 to 1.92 Å. At a charge of +1, with two unpaired electrons and 63% of the atoms' spin on two N, it has 4 N at 2.20 to 2.28 Å, where Al had 4 N at 1.89 to 1.92 Å.", "The defect's own relaxation in HSE06 gained 0.51 eV at +1, 0.03 eV at 0 and 0.01 eV at −1. With self-interaction taken out, the study in r²SCAN traps a hole 1.18 eV from the valence-band top, at a charge of 0. Methods can differ by half an eV or more on such a carrier, even on one structure.", "At a charge of 0 the defect can capture an electron from the conduction-band bottom, which frees 3.69 eV. The atoms then move, by 1.8 amu^½ Å in mass-weighted distance, and give 0.68 eV to phonons, so the emission peaks at 3.00 eV. Of that relaxation, 0.19 eV is the correction for the cell's size, mostly for the ions' polarisation beyond it. The motion and its forces are only those within the cell. By the forces that set off that motion, the phonons' mean energy is 68 meV, and so the Huang–Rhys factor is 10.0. That makes the band 0.51 eV wide at half its height in the cold, and 0.55 eV at 300 K. The two states' parabolas cross 3.3 eV up, which is the classical barrier to capture without light. Any error in HSE06's gap passes into these energies. Stiff modes rule the phonons' mean energy, so the Huang–Rhys factor is a lower bound. This hybrid's light, as it's calculated here, wasn't checked against measurement.", "HSE06 often makes so wide a gap too narrow, by a few tenths of an eV or, in the widest, by over 2 eV, so levels may lie further from one edge or both than is given, and one just inside the true gap may be missed.", "The search can miss holes that are trapped on separate anions, and the hybrid was given a further start for them only where its notes say so, on one choice of atoms. So a state with several holes may lie lower than any here, by some tenths of an eV or more, which would move or add levels on the valence band's side.", "A further hole began with its spin parallel to the others. "], "on DD-RSH-CAM": ["Our DFT code then relaxed the perfect cell and five of the defect's structures in DD-RSH-CAM, on the same lattice. The perfect cell's atoms moved by up to 0.01 Å, which gained 0.01 eV, and the defect's structures were given the same moves beforehand. The valence-band top and the gap of 5.22 eV are DD-RSH-CAM's by our DFT code for the crystal's own cell, whose atoms were relaxed likewise, but on a k-mesh and with its symmetry kept. That widened the gap by 0.01 eV. DD-RSH-CAM's share of exact exchange falls from 100% at short range to 22% at long range, which is the inverse of the crystal's electronic permittivity, and is half way between at 0.3 Å.", "At each structure's end our DFT code searched for a lower electronic state, with the net spin free. The atoms were held in that search, so it can miss a state that is lower only once they have moved. For the states that count it found none more than 0.03 eV lower.", "At a charge of +1 the defect was also relaxed from this hybrid's state at a charge of 0, with a further hole put on another N nearby, which gave the state that counts, whose gain on relaxing is from there. It takes the larger supercell's change at 0, whatever is said of its own charge.", "With r²SCAN, VASP also relaxed the states that are stable or nearly so in a larger supercell, of 128 atoms whose images lie 12.0 Å apart, and corrected them likewise. That changed their energies by +0.03 eV at 0 and +0.09 eV at −1. DD-RSH-CAM wasn't run in that cell, and its energies at those charges are given the same changes. Any other charge takes the change of the nearest one that was repeated without a trapped carrier. Where its own hole is spread and not trapped, that state takes the change of the one without it.", "As the Fermi level rises through the gap, the defect's charge goes from +1 to 0, then −1. (+1/0) lies 0.82 eV above the valence-band top and 4.39 eV below the conduction-band bottom. (0/−1) lies 1.45 eV above the valence-band top and 3.77 eV below the conduction-band bottom.", "Counting from the valence-band top, the study from r²SCAN's energies, in HSE06's gap of 4.5 eV, has (0/−1) at 1.18 eV. That puts (0/−1) 3.35 eV below HSE06's conduction-band bottom. That study's energy at a charge of 0 isn't plain r²SCAN's, whose self-interaction tends to spread a carrier. The trapped hole's energy is taken from its orbital, as calculated in the same structure without that carrier.", "At a charge of −1, it has 4 N at 2.21 to 2.27 Å, where Al had 4 N at 1.89 to 1.92 Å. At a charge of 0, with one unpaired electron and 70% of the atoms' spin on one N, it has 4 N at 2.22 to 2.29 Å, where Al had 4 N at 1.89 to 1.92 Å. At a charge of +1, with two unpaired electrons and 69% of the atoms' spin on two N, it has 4 N at 2.20 to 2.28 Å, where Al had 4 N at 1.89 to 1.92 Å.", "The defect's own relaxation in DD-RSH-CAM gained 0.48 eV at +1, 0.05 eV at 0 and 0.01 eV at −1. With self-interaction taken out, the study in r²SCAN traps a hole 1.18 eV from the valence-band top, at a charge of 0. Methods can differ by half an eV or more on such a carrier, even on one structure.", "At a charge of 0 the defect can capture an electron from the conduction-band bottom, which frees 3.77 eV. The atoms then move, by 1.9 amu^½ Å in mass-weighted distance, and give 0.76 eV to phonons, so the emission peaks at 3.01 eV. Of that relaxation, 0.20 eV is the correction for the cell's size, mostly for the ions' polarisation beyond it. The motion and its forces are only those within the cell. By the forces that set off that motion, the phonons' mean energy is 68 meV, and so the Huang–Rhys factor is 11. That makes the band 0.54 eV wide at half its height in the cold, and 0.58 eV at 300 K. The two states' parabolas cross 3.0 eV up, which is the classical barrier to capture without light. Any error in DD-RSH-CAM's gap passes into these energies. Stiff modes rule the phonons' mean energy, so the Huang–Rhys factor is a lower bound. This hybrid's light, as it's calculated here, wasn't checked against measurement.", "The search can miss holes that are trapped on separate anions, and the hybrid was given a further start for them only where its notes say so, on one choice of atoms. So a state with several holes may lie lower than any here, by some tenths of an eV or more, which would move or add levels on the valence band's side.", "A further hole began with its spin parallel to the others. "]}, "run_times": ["HSE06 single point, with a search for lower states, in our DFT code, 2 runs (64 atoms): 58 to 89 s each on 8 vCPUs (AMD EPYC, Intel Xeon).", "HSE06 relaxation, with a search for lower states, in our DFT code, 6 runs (64 atoms): 68 to 468 s each on 8 vCPUs (AMD EPYC, Intel Xeon).", "HSE06 band edges of the host in our DFT code (16 atoms): 20 s on 16 vCPUs (AMD EPYC).", "HSE06 relaxation of the host's own cell in our DFT code (16 atoms): 82 s on 8 vCPUs (Intel Xeon).", "HSE06 band edges of the host in our DFT code (16 atoms): 69 s on 8 vCPUs (Intel Xeon).", "DD-RSH-CAM single point, with a search for lower states, in our DFT code, 2 runs (64 atoms): 98 to 201 s each on 8 vCPUs (AMD EPYC).", "DD-RSH-CAM relaxation, with a search for lower states, in our DFT code, 6 runs (64 atoms): 85 to 885 s each on 8 vCPUs (AMD EPYC).", "DD-RSH-CAM band edges of the host in our DFT code (16 atoms): 29 s on 16 vCPUs (AMD EPYC).", "DD-RSH-CAM relaxation of the host's own cell in our DFT code (16 atoms): 123 s on 8 vCPUs (Intel Xeon).", "DD-RSH-CAM band edges of the host in our DFT code (16 atoms): 55 s on 8 vCPUs (Intel Xeon).", "HSE06 single point of a reference in our DFT code, 2 runs (1 atoms): 12 to 14 s each on 8 vCPUs (AMD EPYC).", "r²SCAN single point, with a search for lower states, in our DFT code, 3 runs (64 atoms): 17 to 32 s each on 8 vCPUs (AMD EPYC).", "r²SCAN single point of a reference in our DFT code, 2 runs (1 atoms): 3 s each on 8 vCPUs (AMD EPYC)."]}